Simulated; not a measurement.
{"formula": "AuBiSb", "space_group": "C2", "property": "electric field gradients and quadrupole couplings", "method": {"name": "r²SCAN+rVV10", "program": "dft", "known_error": "These runs use's own PAW data, which differ from the ground state's."}, "notes": ["Spin–orbit coupling is left out, which can move the gradients at and beside Au, Bi and Sb. In our tests it moved some heavy elements' by next to nothing, and Bi's in Bi₂Se₃ by over half."], "caution": "Some of these results are doubtful; see the notes after them.", "values": {"sites": {"Au": {"Vzz_1e21_V_per_m2": 25.8, "asymmetry": 0.11, "isotope": "197Au", "quadrupole_coupling_size_MHz": 341, "highest_NQR_line_MHz": 171}, "Bi": {"Vzz_1e21_V_per_m2": 20.7, "asymmetry": 0.38, "Vzz_axis": "towards a neighbouring Sb", "isotope": "209Bi", "quadrupole_coupling_size_MHz": 211, "highest_NQR_line_MHz": 34.7}, "Sb": {"Vzz_1e21_V_per_m2": -4.89, "asymmetry": 0.75, "isotope": "121Sb", "quadrupole_coupling_size_MHz": 64.3, "highest_NQR_line_MHz": 17.7}}}, "structure": {"cell": {"a": 7.237, "b": 7.19, "c": 7.311, "beta": 116.84}, "sites": [["Au", "4c", 0.2431, 0, 0.2316], ["Bi", "4c", 0.2352, 0.8562, 0.5921], ["Sb", "4c", 0.2215, 0.6468, 0.094]], "relaxed_in": "r²SCAN+rVV10", "starting_structure": "a calculated one, made by putting other elements into a structure from the Materials Project or the Crystallography Open Database and relaxing it with the learned potential PET-OMat"}, "ground_state": {"method": "r²SCAN+rVV10", "program": "dft", "energy_above_hull_meV_per_atom": 53, "magnetic_order": "none"}, "notes_on_the_results": {"notes": ["The gradients are for atoms at rest. Vzz is the tensor's principal value of largest size. A coupling is the size of eQVzz/h, for the isotope's tabulated quadrupole moment Q (Stone, IAEA, INDC(NDS)-0833, 2021, and for Bi arXiv:2503.19488).", "By Löwdin's projections in the DFT code, Bi's p orbital along the axis of Vzz holds 0.98 electrons, and the two across it 1.11 each on average. These counts move charge from anions to cations, so they compare only between sites with like neighbours, and to about 0.03 electron. In our tests an imbalance of under 0.2 electron followed the gradient poorly.", "The gradient at Au is less sure than the known error says. Those of linear gold(I) were 11 to 38% too small, and those of square-planar gold(III) up to 1.9 mm/s off, most of all where the measured one is near zero.", "At Au and Sb, a coarser mesh of k-points may change the gradient by up to a quarter, or by 0.04 × 10²¹ V/m² where it is small.", "The remaining notes are on the crystal's structure and ground state.", "The crystal lies 53 meV per atom above another structure of this formula, one from Alexandria in space group P2_13."]}, "run_times": {"this_property": ["r²SCAN+rVV10 single point with electric field gradients (6 atoms, 2,640 k-points): 84 s on 16 vCPUs (Intel Xeon).", "r²SCAN+rVV10 single point with electric field gradients on a coarser k-mesh as a check (6 atoms, 1,215 k-points): 2.3 min on 4 vCPUs (Intel Xeon).", "r²SCAN+rVV10 single point (6 atoms, 512 k-points): 17 s on 16 vCPUs (AMD EPYC).", "Together these used 36 vCPU-minutes."]}}